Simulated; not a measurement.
{"material": "amorphous Ni₆₀N₂₂Si₉W₉", "nominal_atomic_percent": {"N": 22.0, "Ni": 60.0, "Si": 9.0, "W": 9.0}, "how_its_cells_were_made": "The learned potential PET-MAD-S 1.6 cooled 6 melts of about 100 atoms (starting temperature 2800 to 3500 K) at 62 to 77 K/ps, with its pressure corrected to DFT's, to 45% of their starting temperature, and then to 300 K in a few ps. VASP, in r²SCAN at one k-point, without spin, then relaxed each glass's atoms and volume at 0 K. Springs keep nitrogen atoms from pairing while a cell is hot, so a real melt might lose that nitrogen as gas. So fast a quench leaves more disorder than a real glass has, and the composition may really crystallise or unmix. A quench can leave far fewer Si–N bonds than a sputtered film has.", "cell": "Number 1 of 6. One cell's values scatter about the glass's.", "atoms_in_the_cell": {"N": 22, "Ni": 60, "Si": 9, "W": 9}, "structure": {"method": "A learned potential's quench, relaxed in r²SCAN by VASP.", "cubic_cell_side_angstrom": 10.329, "positions_angstrom": {"N": [[1.74, 4.28, 1.15], [1.63, 4.3, 8.72], [8.26, 1.08, 6.6], [1.72, 6.52, 6.84], [5.36, 5.21, 9.4], [2.97, 6.88, 10.03], [5.56, 7.44, 0.61], [7.61, 3.36, 10.06], [6.44, 0.8, 8.5], [4.63, 7.52, 7.32], [8.14, 6.35, 7.22], [9.51, 4.92, 2.27], [10.33, 6.43, 9.34], [4.67, 3.83, 1.56], [9.63, 1.93, 8.65], [2.98, 5.91, 2.94], [8.1, 8.98, 9.06], [7.21, 3.58, 7.02], [7.91, 6.25, 0.23], [0.1, 9.35, 7.39], [6.7, 5.56, 2.7], [9.63, 2.0, 1.63]], "Ni": [[5.27, 5.05, 5.36], [0.14, 1.42, 4.52], [10.32, 9.05, 5.48], [5.01, 1.93, 8.16], [8.65, 7.28, 5.7], [9.18, 0.47, 2.55], [0.22, 3.95, 5.02], [3.91, 7.12, 1.55], [5.52, 4.38, 7.71], [6.69, 6.66, 4.27], [1.91, 2.88, 3.68], [9.42, 8.52, 1.61], [7.72, 4.6, 1.16], [5.38, 2.13, 2.2], [4.25, 3.01, 4.18], [3.3, 0.9, 3.25], [9.99, 9.35, 9.3], [6.48, 7.21, 7.02], [9.37, 3.17, 3.0], [8.23, 0.25, 4.91], [7.75, 5.02, 6.05], [9.7, 6.22, 0.9], [6.37, 0.37, 6.64], [2.76, 4.95, 4.73], [6.03, 2.76, 5.81], [2.01, 0.95, 10.03], [8.09, 8.6, 3.55], [2.74, 7.52, 3.82], [5.63, 0.56, 4.29], [1.86, 9.64, 8.09], [1.64, 4.65, 6.9], [7.98, 9.84, 0.33], [2.58, 8.73, 10.33], [9.08, 5.64, 3.95], [8.39, 9.26, 7.15], [3.01, 2.91, 1.4], [1.78, 2.48, 6.03], [7.1, 4.09, 3.84], [5.12, 9.2, 0.86], [4.26, 9.33, 7.04], [1.32, 7.63, 1.86], [8.48, 2.68, 5.46], [4.73, 7.55, 5.4], [0.98, 2.63, 8.45], [0.71, 6.34, 5.32], [0.54, 7.54, 7.82], [1.16, 9.68, 3.35], [4.02, 10.25, 9.19], [7.75, 2.12, 1.23], [6.79, 10.31, 2.27], [1.05, 1.5, 1.99], [9.9, 1.25, 0.03], [4.06, 1.26, 5.91], [1.94, 0.18, 5.6], [6.01, 0.94, 10.3], [5.27, 8.59, 3.29], [3.28, 3.45, 8.61], [2.27, 8.13, 6.09], [6.26, 9.22, 8.71], [3.56, 6.04, 6.84]], "Si": [[3.15, 9.17, 2.26], [10.2, 7.69, 3.64], [7.31, 1.88, 3.56], [6.66, 8.85, 5.28], [2.78, 1.28, 7.78], [3.82, 3.58, 6.38], [3.9, 0.87, 0.94], [3.73, 9.5, 4.76], [0.8, 9.77, 0.95]], "W": [[7.73, 2.31, 8.34], [1.09, 5.04, 2.76], [1.55, 5.57, 10.06], [7.08, 7.19, 1.7], [4.75, 5.13, 2.98], [5.67, 3.53, 10.23], [10.18, 0.93, 6.97], [8.53, 7.1, 8.92], [4.7, 6.99, 9.21]]}}, "density": {"method": "The volume that VASP's r²SCAN gave after the learned potential's quench.", "known_error": "Against 31 measured amorphous metals it was 3% high on average, and its root-mean-square error in a change was 9%.", "g_per_cm3": 8.64}, "resistivity": {"method": "Calculated by the Kubo–Greenwood formula, in r²SCAN without spin, by our plane-wave PAW DFT code, at 500 eV on a shifted 3×3×3 mesh. The formula's delta function is broadened to a half-width of 0.1 eV at 1/e of its height. The conductivity is averaged over the axes. The structure is VASP's relaxed one, with no thermal motion, so the temperature enters only by the Fermi function. Spin–orbit coupling, localisation beyond the cell, and a real sample's impurities, voids and surfaces are left out.", "known_error": "It narrowly missed our bar on 93 measured amorphous metals with under 40% of Mn, Fe and Co. It was about 10% low on average, and the root-mean-square error of the logarithm was 26% (32% among films), against 53% for one constant. By a split made afterwards, the 71 that are based on transition metals give 21% against 28%, with 83% of clearly different pairs in the right order, where our bar is 85%. All ten that measure over 300 µΩ cm came out at 0.4 to 0.7 of that. Only one of the 93 held nitrogen, and none was a boride or phosphide of an early transition metal.", "at_300_k_microohm_cm": 187.0, "at_other_broadenings_microohm_cm": {"0.05 eV": 212.0, "0.2 eV": 178.0, "0.4 eV": 176.0}, "notes_on_the_results": {"cautions": ["Among the checked alloys that were calculated at 100 to 200 µΩ cm, one constant did as well as this method (22%), so a small difference from another such alloy may not be real."]}}, "density_of_states": {"method": "Our sums over the same levels, in r²SCAN without spin, by our plane-wave PAW DFT code, each broadened by exp(−x²/s²) with s = 0.15 eV, and counting both spins.", "known_error": "It wasn't checked against measurements. A measured Sommerfeld coefficient is larger than the bare one, by the electrons' coupling to vibrations and spins.", "at_the_fermi_level_per_ev_and_atom": 0.64}, "run_times": ["r²SCAN ground state and Kubo–Greenwood sums in our DFT code (100 atoms): 174 s on 16 vCPUs (AMD EPYC)."]}